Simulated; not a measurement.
{"formula": "Sr2MgWO6", "space_group": "I4/m", "property": "lattice thermal conductivity", "of": {"temperature_K": 300}, "method": {"name": "the phonons' Boltzmann equation with three-phonon, four-phonon and isotope scattering, and wave-like tunnelling between branches, on forces from r²SCAN", "program": "The DFT code, phono3py 4.13 and FourPhonon 1.3, with our own scripts for the force constants", "known_error": "In our test of r²SCAN near 300 K on 7 crystals with such strongly damped phonons, it was typically a factor of 1.4 from the measured value, and mostly too low. Our tests had no runs at half the displacements."}, "notes": ["The crystal is taken as perfectly ordered, and any mixing of its elements on one kind of site, as in a solid solution, would usually lower the conductivity, and greatly if their masses differ widely.", "The conductivity is a mean over directions, for the perfect lattice as it is at 0 K, whether or not that survives to this temperature.", "The force constants were fitted to the forces in 128 randomly displaced supercells, with Born charges found by perturbation theory with r²SCAN.", "The strongest bonds set the cubic forces' share, which says little of a loosely held atom.", "The carriers' medians are weighted by the heat that each mode carries, and that of the free path needn't be the product of the other two. These medians follow whichever modes still carry the heat, so more scattering can raise them.", "Branches are counted from the lowest at each wavevector.", "The phonons' mesh has 810 wavevectors, and a listed mode's share of the heat is that of all its equivalent wavevectors together. The modes nearest Γ also stand for the longer waves that the mesh misses, so their shares, and those of the lowest frequencies, depend on the mesh. The four-phonon rates are sampled at random, so the lifetime and share of a mode that is scattered mostly that way can be far off.", "Tunnelling between branches is in the conductivity, and is left out of the shares of the heat and of the medians.", "The grains' walls are taken to scatter every phonon. The values by axis within one grain have the bulk crystal's tunnelling.", "An element's sites are numbered in the order in which the structure lists them.", "Wavevectors q are in the reciprocal axes of the conventional cell.", "The values leave out spin–orbit coupling.", "The remaining notes are on the crystal's structure and ground state.", "In a wide-gap oxide of Ti, V, Nb, Ta, Mo or W, the gap in r²SCAN is typically 0 to 15% below the measured edge of absorption, by our tests."], "caution": "Some of these results are doubtful; see the notes after them.", "values": {"conductivity_W_per_m_K": 2.0, "conductivity_by_axis_W_per_m_K": {"a": 1.9, "b": 1.9, "c": 2.2}, "isotopically_pure_conductivity_W_per_m_K": 2.0, "conductivity_in_100_nm_grains_W_per_m_K": 1.9, "conductivity_by_axis_within_one_100_nm_grain_W_per_m_K": {"a": 1.8, "b": 1.8, "c": 2.2}, "frequency_below_which_heat_is_carried_in_100_nm_grains_cm-1": {"50%": 150, "90%": 425}, "percent_of_heat_by_the_lowest_three_branches_in_100_nm_grains": 35, "lattice_thermal_diffusivity_mm2_per_s": 0.75, "isochoric_heat_capacity_MJ_per_m3_K": 2.63, "heat_carriers": {"median_free_path_nm": 1.4, "median_speed_km_per_s": 2.3, "median_lifetime_ps": 0.65, "percent_of_heat_capacity_that_carries_half_the_heat": 11}, "frequency_below_which_heat_is_carried_cm-1": {"50%": 141, "90%": 422}, "percent_of_heat_by_frequency_cm-1": {"0 to 100": 42, "100 to 200": 19, "200 to 300": 10, "300 to 400": 16, "400 to 500": 6, "500 to 600": 2, "over 600": 4}, "percent_of_heat_by_branch": {"1": 12, "2": 21, "3": 6, "4": 5, "5": 4, "6": 2, "7 to 30": 51}, "modes_that_carry_the_most_heat": [{"branch": 2, "at": "q = (1/9, 0, 0)", "equivalent_wavevectors": 4, "frequency_cm-1": 24, "speed_km_per_s": 3.5, "lifetime_ps": 23, "percent_of_heat": 5.4}, {"branch": 2, "at": "q = (1/9, 1/9, 1/5)", "equivalent_wavevectors": 8, "frequency_cm-1": 45, "speed_km_per_s": 3.3, "lifetime_ps": 2.9, "percent_of_heat": 1.1}, {"branch": 2, "at": "q = (1/9, 0, 1/5)", "equivalent_wavevectors": 8, "frequency_cm-1": 36, "speed_km_per_s": 3.2, "lifetime_ps": 2.5, "percent_of_heat": 1.0}, {"branch": 2, "at": "q = (1/9, 1/9, 0)", "equivalent_wavevectors": 4, "frequency_cm-1": 34, "speed_km_per_s": 3.4, "lifetime_ps": 5.0, "percent_of_heat": 1.0}, {"branch": 1, "at": "q = (1/9, 0, 1/5)", "equivalent_wavevectors": 8, "frequency_cm-1": 35, "speed_km_per_s": 3.0, "lifetime_ps": 2.7, "percent_of_heat": 1.0}, {"branch": 2, "at": "q = (2/9, 0, 0)", "equivalent_wavevectors": 4, "frequency_cm-1": 45, "speed_km_per_s": 3.0, "lifetime_ps": 7.4, "percent_of_heat": 1.0}, {"branch": 2, "at": "q = (2/9, 0, 1/5)", "equivalent_wavevectors": 8, "frequency_cm-1": 51, "speed_km_per_s": 2.8, "lifetime_ps": 3.2, "percent_of_heat": 0.7}, {"branch": 3, "at": "q = (1/9, 0, 0)", "equivalent_wavevectors": 4, "frequency_cm-1": 41, "speed_km_per_s": 6.0, "lifetime_ps": 0.99, "percent_of_heat": 0.7}], "heat_capacity_weighted_anharmonic_linewidth_percent_of_frequency": 5.8, "cubic_forces_at_classical_thermal_displacements_percent_of_harmonic": 14, "four_phonon_percent_of_heat_carrying_phonons_scattering": 16, "tunnelling_percent_of_conductivity": 25}, "structure": {"cell": {"a": 5.57, "c": 7.971}, "sites": [["Sr", "4d", 0, 0.5, 0.25], ["Mg", "2a", 0, 0, 0], ["W", "2b", 0, 0, 0.5], ["O", "4e", 0, 0, 0.259], ["O", "8h", 0.2238, 0.2946, 0]], "relaxed_in": "r²SCAN", "starting_structure": "a calculated one from the Materials Project"}, "ground_state": {"method": "r²SCAN", "program": "dft", "energy_above_hull_meV_per_atom": 0, "magnetic_order": "none"}, "notes_on_the_results": {"notes": ["Each supercell was also run at half its displacements. The harmonic constants were fitted to the combination of both sets of forces in which the quartic ones cancel.", "The conductivity would be 22% higher without four-phonon scattering, and 5% lower in the relaxation-time approximation.", "Our own correction for the longest sound waves, which phono3py's mesh samples poorly, gives 4% of the conductivity.", "Tunnelling isn't calculated again for the mean values without four-phonon scattering, with one isotope of each element and in grains, but is held at 0.50 W/(m K).", "By the fitted force constants, the lowest optical mode at Γ is 26 cm⁻¹, with 95% of its kinetic energy on O (51% on O1 and 44% on O2); and the lowest mode of the waves that double the cell, at q = (1/2, 1/2, 0), is 34 cm⁻¹, with 77% of its kinetic energy on O (39% on O1 and 38% on O2) and 23% on Sr. Under 40 cm⁻¹ the fit can be off by tens of cm⁻¹, and can hide a weak instability.", "At 300 K its phonons are strongly damped. Heat then also shifts their frequencies, which is left out, and can change the value by a third or more.", "A separate calculation of its harmonic spectrum, by frozen waves, found no imaginary mode at its own wavevectors."]}, "run_times": {"this_property": ["Drawing of randomly displaced supercells: 2 s on 4 vCPUs (AMD EPYC).", "r²SCAN single point, 246 runs: from 10 s (30 atoms, 9 k-points) to 76 s (40 atoms, 12 k-points) on 4 vCPUs, summing to 2.0 h.", "r²SCAN single point, 14 runs (50 atoms): from 8 s (12 k-points) to 16 s (9 k-points) on 16 vCPUs (AMD EPYC), summing to 2.6 min.", "r²SCAN DFPT permittivity and Born charges with their ground state (10 atoms, 4×4×4 k-mesh, further k-points of its own for the field's response): 18 s on 4 vCPUs (AMD EPYC).", "phono3py and FourPhonon, phonon Boltzmann transport with three-phonon scattering and randomly sampled four-phonon processes, after a fit of force constants to given forces (10 atoms, 810 three-phonon q-points): 3.5 min on 16 vCPUs (AMD EPYC).", "Together these used 9.8 vCPU-hours."]}}